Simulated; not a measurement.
{"formula": "Ca5IrAu2", "space_group": "Pbam", "property": "Mössbauer parameters", "of": {"nucleus": "193Ir"}, "method": {"name": "r²SCAN", "program": "dft", "known_error": "These runs use's own PAW data, which differ from the ground state's."}, "notes": ["Spin–orbit coupling is left out, which can move the gradients at and beside Ir and Au. In our tests it moved some heavy elements' by next to nothing, and Bi's in Bi₂Se₃ by over half."], "values": {"sites": {"Ir": {"isomer_shift_mm_per_s": 2.5, "quadrupole_splitting_mm_per_s": -2.29, "Vzz_1e21_V_per_m2": -14.7, "asymmetry": 0.26, "Vzz_axis": "at 74° to its shortest bond (to Ca)"}}}, "structure": {"cell": {"a": 7.655, "b": 12.424, "c": 4.509}, "sites": [["Ca", "2a", 0, 0, 0], ["Ca", "4g", 0.1591, 0.2997, 0], ["Ca", "4h", 0.1712, 0.5845, 0.5], ["Ir", "2c", 0, 0.5, 0], ["Au", "4h", 0.0498, 0.8319, 0.5]], "relaxed_in": "r²SCAN", "starting_structure": "a calculated one from the Alexandria database"}, "ground_state": {"method": "r²SCAN", "program": "dft", "energy_above_hull_meV_per_atom": 38, "magnetic_order": "none"}, "notes_on_the_results": {"notes": ["The parameters are for atoms at rest. Velocities are for the γ ray of 73 keV. The splitting has the sign of eQVzz, for the ground level's tabulated quadrupole moment Q of +751 mb (Stone, IAEA, INDC(NDS)-0833, 2021).", "By Löwdin's projections in the DFT code, Ir's d orbitals hold 8.46 electrons, and dxy + dx²−y² − (dxz + dyz)/2 − dz² is +0.02, with z along the axis of Vzz. These counts move charge from anions to cations, so they compare only between sites with like neighbours, and to about 0.03 electron. A positive imbalance makes Vzz more positive, but uneven p orbitals, which aren't counted, often outweigh it.", "The isomer shift is against Ir metal, from the density at the nucleus by a straight line that is fitted to the measured shifts of 7 sites. So few sites make the known error itself unsure, and five of them are complex ions, which we calculated in salts of our own choice."]}, "run_times": {"this_property": ["r²SCAN single point with electric field gradients (16 atoms, 440 k-points): 4.0 min on 4 vCPUs (Intel Xeon).", "r²SCAN single point with electric field gradients on a coarser k-mesh as a check (16 atoms, 210 k-points): 2.2 min on 4 vCPUs (Intel Xeon).", "r²SCAN single point (16 atoms, 210 k-points): 13 s on 16 vCPUs (AMD EPYC).", "Together these used 28 vCPU-minutes."]}}